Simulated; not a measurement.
{"material": "amorphous SiO₂/largely crystalline HfO₂ with an oxide layer of 75% Sm and 25% Al", "family": "dipole layers between amorphous silica and largely crystalline hafnia", "design": {"dopant": "Sm", "codopant": "Al", "share": 25}, "added_cations_1e14_per_cm2": {"Al": 1.81, "Sm": 5.44}, "method": "Learned potentials made this structure. NEP89 quenched the two films, and PET-MAD relaxed them, and then, with every mass set to 25 u, melted the middle of the stack at 5000 K, held it at 3200 K for 4.5 ps, cooled it to 1400 K in 9 ps and then to 100 K, and relaxed it. r²SCAN in our DFT code at 500 eV (PAW, Γ point, dipole correction) then relaxed it for up to 12 steps, towards 0.12 eV/Å. Atoms tagged 0 stayed where the potentials put them, and those tagged 2 moved as one body. The undoped stacks' and crystalline oxides' values were calculated beforehand in our DFT code, with the same PAW files. A threshold shift is the vacuum step of a blank, which is the same stack with a layer of HfO₂, less this stack's. The learned potential is poor for open 4f shells, so it melted Y in place of Sm, and only the DFT relaxation tells the two apart. There Sm is trivalent, with its 4f electrons held in the core, so their levels are left out of the gap.", "check_against_measurements": "This method missed its check: for six elements, differences between mean shifts were 0.32 V off, where 0.25 was allowed and predicting no change gives 0.44. That supports a large change's direction, and not its size. The other quantities are unchecked. Measured with Al alone, in other stacks: +40 mV for each 10¹⁴/cm² (Suarez-Segovia et al., IEEE Electron Device Letters), and +0.12 V for 0.56 nm of its oxide (Zheng et al., IEEE Transactions on Electron Devices, 2022). No measured shift was compared for Sm.", "limits": "There is no silicon channel, gate metal or fixed charge, and the layer was put at the interface by hand. The potentials have no explicit long-range electrostatics. PET-MAD's energies favour large dipoles more than r²SCAN's do, so it probably exaggerates differences between layers. The slab's free faces can set its gap. The melt's height is fixed by an assumed volume for each oxide, which the added thickness mostly repeats.", "note": "This is one small glass. Its step scatters from glass to glass by 0.6 to 1.2 V, depending on the layer, so only the mean of many is a prediction. A state's shares are as our DFT code divides it among the atoms, and another division would give other shares.", "caution": "Some of these results are doubtful; see the notes after them.", "zero_of_the_shifts": "The blank only adds HfO₂ to HfO₂, which should shift nothing, yet its vacuum step lies 0.26 ± 0.05 V from that of the stack with no layer, for an unknown cause. So the zero of these shifts is unsure by about that much, and those from the blank were mostly more negative than the measured ones.", "threshold_shift_of_all_cells_V": {"mean": -0.41, "standard_error": 0.08, "cells": 128, "mean_from_the_stack_with_no_layer": -0.145}, "r2SCAN": {"vacuum_step_hafnia_less_silica_eV": -0.385, "slab_gap_eV": 4.166, "highest_filled_state_shares": {"Si": 0.04, "O": 0.94, "Hf": 0.0, "Sm": 0.02, "Al": 0.0}, "lowest_empty_state_shares": {"Si": 0.01, "O": 0.48, "Hf": 0.2, "Sm": 0.31, "Al": 0.0}, "threshold_shift_V": -0.011, "largest_force_left_eV_per_angstrom": 0.108, "dopants": {"Al": {"effective_coordination_number": 3.93, "oxygen_bond_angstrom": 1.756, "share_of_its_oxygens_on_Si": 0.5, "share_of_its_oxygens_on_Hf": 0.5}, "Sm": {"effective_coordination_number": 5.83, "oxygen_bond_angstrom": 2.351, "share_of_its_oxygens_on_Si": 0.56, "share_of_its_oxygens_on_Hf": 0.56}}, "Si_O_Si_bridges": 40, "oxygens_on_one_Si": 16, "O_O_bonds": 0}, "structure_from_the_learned_potentials": {"cell_angstrom": [10.5, 10.5, 30.0], "elements": "Si O O Si Si Si Si O O Si Si O Si O O O O O O Si O O Si O O O O Si O Si O Si O O O O O O Si O O O Si O Si O Si Si O Si O Si Si O O Si O O O O O O O Si O Si O O O O O O O O O O Hf O O O O O O Hf Hf O Hf Hf Hf Hf O Hf O O Hf Hf Hf O O O O O O Hf Hf O O O O O O O Hf O O Hf O O O O O Hf O Hf O O O O O O O Hf O Hf O Hf Hf O O O Hf O Hf Hf O Sm Sm O O O Sm Al Sm O O O Al O O Sm O O Sm O", "tags": "11100111110010101000110110011010100010101011100001110010100110110111010111121121121111111211121121112122112111212211122121112212122112112111221111111111111111111111", "positions_angstrom": [[1.276, 0.324, 12.645], [4.847, 4.925, 10.278], [4.642, 5.933, 12.664], [3.596, 3.694, 6.6], [5.059, 10.08, 8.42], [7.07, 1.702, 15.635], [3.18, 3.458, 13.849], [10.221, 10.329, 12.274], [4.95, 9.866, 18.294], [0.452, 3.277, 12.896], [6.963, 6.134, 8.188], [6.933, 4.547, 8.478], [9.92, 9.335, 10.911], [4.485, 0.013, 5.21], [7.881, 1.442, 11.301], [4.47, 0.942, 7.724], [2.148, 10.361, 11.359], [0.477, 1.61, 7.867], [4.698, 9.013, 7.273], [1.615, 8.083, 7.059], [6.246, 3.896, 12.365], [10.225, 5.74, 9.352], [4.222, 6.594, 6.553], [4.032, 10.478, 15.79], [9.082, 3.55, 10.277], [10.227, 4.294, 7.21], [6.672, 10.283, 8.587], [4.604, 7.554, 12.426], [6.211, 1.217, 14.279], [5.058, 1.201, 6.207], [1.711, 10.291, 14.117], [3.952, 9.093, 5.809], [10.019, 10.356, 9.682], [4.401, 7.62, 5.273], [2.312, 8.982, 5.85], [0.42, 6.954, 6.987], [0.55, 4.344, 11.651], [8.428, 6.353, 7.485], [5.444, 3.953, 9.098], [5.656, 6.439, 7.296], [0.277, 8.053, 11.248], [4.059, 3.789, 8.148], [3.652, 9.787, 11.288], [4.462, 10.414, 12.547], [7.777, 2.489, 10.111], [4.502, 2.638, 5.756], [7.608, 0.792, 7.688], [0.862, 3.185, 7.684], [8.03, 2.126, 8.559], [7.402, 7.506, 11.091], [8.157, 6.409, 12.008], [0.054, 4.31, 10.086], [9.959, 5.845, 7.726], [2.048, 3.235, 6.584], [8.331, 8.896, 11.144], [10.395, 0.1, 8.121], [7.004, 7.036, 9.576], [1.39, 3.783, 9.111], [3.802, 5.15, 5.952], [4.361, 9.966, 9.855], [3.504, 8.162, 11.443], [8.996, 0.065, 7.259], [3.311, 1.938, 14.376], [4.888, 4.495, 11.842], [0.916, 9.347, 7.86], [4.729, 0.581, 17.206], [6.11, 2.737, 9.938], [6.063, 7.994, 11.891], [6.688, 1.162, 6.372], [3.574, 3.624, 12.284], [2.917, 7.122, 7.468], [1.543, 3.843, 14.1], [2.884, 6.296, 15.776], [3.758, 5.117, 19.797], [9.181, 10.216, 20.109], [6.766, 0.336, 24.79], [7.395, 5.093, 16.742], [1.098, 8.813, 20.088], [8.696, 6.112, 23.15], [6.477, 4.02, 20.37], [9.616, 5.446, 17.285], [9.96, 4.072, 22.408], [8.34, 0.693, 15.534], [9.128, 9.116, 16.094], [10.46, 3.868, 18.539], [2.259, 10.352, 18.211], [6.187, 8.028, 17.709], [5.65, 5.821, 20.129], [0.156, 2.431, 21.505], [5.294, 5.912, 23.659], [9.197, 7.534, 20.906], [5.653, 2.324, 21.71], [2.478, 7.684, 17.892], [3.606, 9.504, 23.618], [7.218, 10.18, 19.885], [10.356, 5.998, 21.855], [7.633, 7.69, 22.444], [3.479, 0.091, 20.571], [8.642, 8.969, 14.175], [7.556, 9.536, 17.977], [6.678, 4.914, 24.634], [1.049, 0.882, 20.434], [0.398, 7.613, 22.914], [5.526, 9.955, 23.599], [4.879, 6.152, 14.991], [6.715, 8.471, 20.714], [7.44, 2.779, 22.7], [6.232, 6.217, 21.936], [0.418, 7.815, 15.28], [4.733, 7.315, 18.97], [2.018, 2.576, 22.534], [3.956, 2.551, 20.592], [2.77, 0.647, 22.362], [6.092, 7.983, 23.77], [3.692, 1.796, 17.586], [9.158, 6.884, 18.794], [1.482, 3.434, 20.09], [6.412, 0.368, 21.982], [4.652, 4.199, 22.636], [8.177, 3.641, 18.011], [3.54, 6.644, 24.162], [2.943, 4.17, 21.518], [1.677, 4.746, 17.632], [3.166, 8.794, 19.533], [8.575, 9.37, 23.061], [9.919, 0.904, 22.505], [5.352, 5.402, 17.077], [8.931, 2.5, 24.739], [3.468, 7.814, 21.244], [1.867, 5.738, 22.127], [4.486, 1.39, 23.186], [2.59, 1.71, 19.329], [1.25, 1.926, 12.5], [8.208, 1.028, 23.62], [6.665, 1.612, 19.869], [10.272, 9.361, 21.774], [8.332, 4.155, 23.835], [4.992, 7.884, 16.225], [10.031, 8.404, 17.972], [0.844, 2.084, 17.933], [2.49, 7.771, 22.917], [1.485, 9.702, 22.666], [0.297, 10.143, 18.72], [3.333, 5.898, 17.836], [7.408, 3.295, 15.519], [2.638, 8.475, 15.647], [7.99, 4.494, 13.388], [9.837, 5.5, 14.082], [4.19, 7.904, 13.95], [6.834, 5.733, 14.861], [9.846, 7.446, 13.156], [4.527, 0.685, 14.099], [8.218, 0.516, 13.16], [10.242, 5.5, 19.819], [6.125, 1.326, 16.896], [7.185, 6.285, 18.825], [7.647, 3.018, 19.527], [9.499, 2.788, 13.391], [7.93, 7.313, 16.749], [0.71, 5.66, 15.692], [9.341, 2.788, 20.019], [0.172, 10.346, 16.6], [1.842, 1.191, 16.116], [4.14, 4.309, 14.772]]}, "structure_after_r2SCAN": {"cell_angstrom": [10.5, 10.5, 30.0], "elements": "Si O O Si Si Si Si O O Si Si O Si O O O O O O Si O O Si O O O O Si O Si O Si O O O O O O Si O O O Si O Si O Si Si O Si O Si Si O O Si O O O O O O O Si O Si O O O O O O O O O O Hf O O O O O O Hf Hf O Hf Hf Hf Hf O Hf O O Hf Hf Hf O O O O O O Hf Hf O O O O O O O Hf O O Hf O O O O O Hf O Hf O O O O O O O Hf O Hf O Hf Hf O O O Hf O Hf Hf O Sm Sm O O O Sm Al Sm O O O Al O O Sm O O Sm O", "tags": "11100111110010101000110110011010100010101011100001110010100110110111010111121121121111111211121121112122112111212211122121112212122112112111221111111111111111111111", "positions_angstrom": [[1.361, 0.348, 12.594], [4.881, 4.998, 10.214], [4.804, 6.005, 12.622], [3.596, 3.694, 6.6], [5.059, 10.08, 8.42], [7.199, 1.775, 15.639], [3.26, 3.516, 13.771], [10.338, 10.256, 12.245], [5.074, 9.961, 18.243], [0.511, 3.263, 12.874], [6.963, 6.134, 8.188], [6.933, 4.547, 8.478], [10.009, 9.337, 10.844], [4.485, 0.013, 5.21], [7.872, 1.479, 11.264], [4.47, 0.942, 7.724], [2.235, 10.38, 11.32], [0.477, 1.61, 7.867], [4.698, 9.013, 7.273], [1.615, 8.083, 7.059], [6.206, 3.847, 12.276], [10.227, 5.742, 9.346], [4.222, 6.594, 6.553], [4.188, 10.609, 15.752], [9.051, 3.597, 10.279], [10.227, 4.294, 7.21], [6.672, 10.283, 8.587], [4.71, 7.62, 12.413], [6.323, 1.295, 14.291], [5.058, 1.201, 6.207], [1.794, 10.361, 14.069], [3.952, 9.093, 5.809], [10.046, 10.425, 9.682], [4.401, 7.62, 5.273], [2.312, 8.982, 5.85], [0.42, 6.954, 6.987], [0.554, 4.34, 11.635], [8.428, 6.353, 7.485], [5.44, 3.965, 9.072], [5.656, 6.439, 7.296], [0.365, 8.042, 11.062], [4.059, 3.789, 8.148], [3.728, 9.798, 11.291], [4.558, 10.418, 12.538], [7.748, 2.524, 10.088], [4.502, 2.638, 5.756], [7.608, 0.792, 7.688], [0.862, 3.185, 7.684], [8.03, 2.126, 8.559], [7.446, 7.55, 11.041], [8.169, 6.421, 11.927], [0.05, 4.314, 10.076], [9.959, 5.845, 7.726], [2.048, 3.235, 6.584], [8.42, 8.912, 11.122], [10.395, 0.1, 8.121], [7.01, 7.077, 9.543], [1.39, 3.783, 9.111], [3.802, 5.15, 5.952], [4.398, 9.958, 9.851], [3.572, 8.174, 11.444], [8.996, 0.065, 7.259], [3.462, 1.992, 14.22], [4.908, 4.574, 11.776], [0.916, 9.347, 7.86], [4.856, 0.693, 17.176], [6.076, 2.73, 9.889], [6.142, 8.107, 11.852], [6.688, 1.162, 6.372], [3.537, 3.794, 12.203], [2.917, 7.122, 7.468], [1.609, 3.774, 14.092], [3.028, 6.375, 15.788], [3.886, 5.192, 19.772], [9.302, 10.333, 20.055], [6.883, 0.445, 24.741], [7.509, 5.172, 16.709], [1.224, 8.919, 20.05], [8.813, 6.221, 23.1], [6.589, 4.127, 20.318], [9.714, 5.522, 17.282], [10.077, 4.181, 22.359], [8.442, 0.736, 15.563], [9.203, 9.185, 16.092], [10.566, 3.955, 18.532], [2.382, 10.423, 18.15], [6.305, 8.112, 17.678], [5.763, 5.927, 20.101], [0.277, 2.538, 21.47], [5.411, 6.021, 23.61], [9.314, 7.639, 20.86], [5.767, 2.435, 21.657], [2.554, 7.712, 17.924], [3.724, 9.613, 23.568], [7.346, 10.288, 19.83], [10.474, 6.104, 21.819], [7.75, 7.799, 22.394], [3.594, 0.175, 20.519], [8.645, 8.953, 14.204], [7.687, 9.624, 17.921], [6.795, 5.023, 24.584], [1.179, 0.979, 20.407], [0.515, 7.722, 22.864], [5.643, 10.064, 23.55], [4.988, 6.228, 14.966], [6.84, 8.575, 20.639], [7.557, 2.888, 22.651], [6.37, 6.318, 21.892], [0.468, 7.877, 15.251], [4.844, 7.396, 18.919], [2.135, 2.684, 22.485], [4.053, 2.629, 20.565], [2.887, 0.756, 22.313], [6.209, 8.092, 23.72], [3.812, 1.897, 17.564], [9.264, 6.971, 18.779], [1.593, 3.531, 20.057], [6.529, 0.477, 21.933], [4.769, 4.308, 22.587], [8.274, 3.703, 17.957], [3.657, 6.753, 24.112], [3.052, 4.273, 21.481], [1.823, 4.754, 17.623], [3.29, 8.878, 19.499], [8.692, 9.479, 23.012], [10.036, 1.013, 22.456], [5.465, 5.471, 17.044], [9.048, 2.608, 24.69], [3.618, 7.9, 21.205], [1.984, 5.847, 22.078], [4.604, 1.499, 23.137], [2.698, 1.805, 19.289], [1.309, 1.941, 12.389], [8.325, 1.137, 23.571], [6.779, 1.714, 19.825], [10.392, 9.48, 21.735], [8.45, 4.264, 23.785], [5.129, 7.966, 16.191], [10.127, 8.49, 17.958], [0.907, 2.146, 17.938], [2.607, 7.88, 22.868], [1.602, 9.811, 22.616], [0.421, 10.231, 18.669], [3.451, 5.948, 17.82], [7.542, 3.356, 15.484], [2.705, 8.615, 15.7], [8.039, 4.445, 13.289], [9.973, 5.458, 13.958], [4.293, 7.954, 13.932], [6.938, 5.782, 14.828], [9.929, 7.482, 13.081], [4.668, 0.743, 14.062], [8.264, 0.481, 13.132], [10.372, 5.604, 19.789], [6.253, 1.45, 16.91], [7.298, 6.369, 18.803], [7.753, 3.117, 19.482], [9.6, 2.704, 13.405], [8.035, 7.377, 16.724], [0.819, 5.696, 15.659], [9.439, 2.902, 19.999], [0.301, 10.394, 16.547], [1.919, 1.372, 16.03], [4.175, 4.398, 14.708]]}, "notes_on_the_results": {"known_limit": "Where our DFT code holds a lanthanide's 4f shell in the core, it uses pslibrary's PAW files with an added f projector. That projector was set by agreement with VASP, so a repeat in VASP isn't wholly independent. "}, "run_times": ["melt and quench of 2 cells with the learned potential PET-MAD, 64 runs (164 atoms): 2,030 to 4,439 s each on 4 vCPUs (AMD EPYC, Intel Xeon).", "r²SCAN relaxation in our DFT code, 128 runs (164 atoms): 111 to 1,265 s each on 16 vCPUs (AMD EPYC, Intel Xeon).", "HSE06 single point in our DFT code, 4 runs (164 atoms): 467 to 897 s each on 16 vCPUs (AMD EPYC, Intel Xeon)."]}